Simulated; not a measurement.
{"material": "Ni₃Si on c-BN(110)", "family": "contacts to nitride semiconductors", "design": {"semiconductor": "c-BN", "face": "(110)", "contact": "Ni3Si"}, "name": "Ni₃Si on c-BN(110)", "semiconductor": "c-BN", "semiconductor_face": "(110)", "contact": "Ni3Si", "contact_structure": "Cu₃Au type", "contact_space_group": "Pm-3m", "spin": "none, so any magnetic order is left out", "terminating_element": null, "segregated_element": null, "method": "Periodic cells of alternating semiconductor and contact, each with two interfaces and its own orientation of the contact, which takes the strain. The learned potential PET-MAD chose each cell's endings and arrangement. Our DFT code then relaxed all but the semiconductor's middle in r²SCAN (PAW, 480 eV). A barrier joins r²SCAN's Fermi level to the bulk's HSE06 band edges through the electrostatic potential in that middle, with spin–orbit coupling in the valence edge. It and the interface energy are means of the cell's two interfaces. The interface energy is against the bulk semiconductor and the strained contact, whose strain energy is the learned potential's, at the chemical potentials given, which are in the middle of any range that is left free, and against the pure element for any added atoms. That with no reservoir has each cell at the potentials that favour it least, of those that the two crystals allow. A relaxation has settled once its forces are under 0.12 eV/Å and the next step promises under 0.03 eV, or once they are under 0.35 eV/Å and two steps have gained under 0.03 eV.", "check_against_measurements": {"summary": "This method failed its comparison with measurements on such contacts. Against published electron barriers of 13 contacts on GaN and AlN, it was 1.16 eV off (root mean square), though studies of n-type and p-type layers differ by more than that among themselves. Within one study, the difference between two contacts was 1.00 eV off, which is worse than the 0.42 eV of predicting none. AlGaN₂, BN, most compounds and interface energies are unchecked. That comparison came before the search was made to favour stoichiometric faces, and a rerun of most of its cases was still worse than predicting none. The calculated gaps of GaN and AlN are 3.15 and 5.61 eV, against a measured 3.43 (Liu et al., MRS Proceedings) and 6.02 (Physical Review B 82, 075208, 2010). So these values are this method's, and aren't known to be a real contact's.", "properties": {}}, "notes": ["every interface is clean and at 0 K; the search lets the outer 3 to 4 Å of each crystal mix, which for a reactive metal can take up most or all of the contact, as that may be only 11 Å thick", "the search is short and can miss the lowest arrangement, and the barriers have no image lowering or band bending", "the k-mesh is shifted to leave out the zone's centre, so states at a band's very edge aren't sampled; a negative barrier means that the Fermi level lies in the band, and its size is rough", "VASP supplied the band edges' small steps from the k-mesh to the true extrema, and the spin–orbit shift", "in choosing the cells, any more or less N than a stoichiometric face has was priced at whichever end of the semiconductor's range of chemical potentials favours it least"], "electron_barrier_eV": 2.99, "hole_barrier_eV": 2.79, "hse06_band_gap_eV": 5.78, "interface_energy_J_per_m2": 3.85, "interface_energy_with_no_reservoir_J_per_m2": 4.16, "values_are": "means over the cells", "cells_without_a_result": 0, "barrier_standard_error_eV": 0.19, "barrier_standard_error_is": "from the 0.27 eV by which such a contact's cells usually scatter", "chemical_potentials_against_the_elements_eV": {"B": -1.32, "N": -1.32, "Ni": -0.29, "Si": -0.87}, "cells": [{"contact_face": "(100)", "contact_strains_percent": [4.3, -1.7], "area_angstrom2": 36.9, "formula": "B64N64Ni42Si12", "electron_barrier_eV": 3.16, "hole_barrier_eV": 2.62, "interface_energy_J_per_m2": 3.99, "k_mesh": [6, 4, 1], "largest_force_eV_per_angstrom": 0.236, "relaxation_settled": true, "thickest_mixed_layer_angstrom": 0.0, "contact_atoms": 54, "contact_atoms_over_3.6_angstrom_from_the_semiconductors": 34, "structure_from_the_learned_potential": {"lattice_angstrom": [[-5.11, 0.0, 0.0], [-2.555, -7.227, 0.0], [1.282, 3.022, 36.167]], "species": ["Ni", "Ni", "Si", "Ni", "Si", "Si", "Ni", "Ni", "Ni", "Ni", "Ni", "Ni", "N", "N", "B", "N", "N", "B", "B", "B", "N", "N", "B", "B", "N", "B", "B", "N", "N", "N", "N", "N", "B", "B", "B", "B", "B", "B", "N", "B", "B", "N", "N", "N", "B", "N", "B", "N", "N", "N", "B", "B", "N", "N", "N", "N", "B", "B", "B", "B", "N", "N", "N", "N", "B", "B", "B", "B", "N", "N", "N", "N", "B", "B", "B", "B", "N", "N", "N", "N", "B", "B", "B", "B", "N", "N", "N", "N", "B", "B", "B", "B", "N", "N", "N", "N", "B", "B", "B", "B", "N", "N", "B", "N", "B", "B", "B", "N", "N", "B", "N", "B", "N", "N", "B", "B", "B", "B", "B", "B", "N", "N", "N", "N", "B", "B", "N", "N", "B", "B", "N", "N", "B", "B", "B", "B", "N", "N", "N", "N", "Ni", "Ni", "Ni", "Ni", "Ni", "Ni", "Si", "Si", "Ni", "Si", "Ni", "Ni", "Ni", "Ni", "Ni", "Ni", "Ni", "Ni", "Ni", "Ni", "Ni", "Si", "Si", "Si", "Ni", "Ni", "Ni", "Ni", "Ni", "Ni", "Ni", "Ni", "Ni", "Si", "Si", "Si", "Ni", "Ni", "Ni", "Ni", "Ni", "Ni"], "cartesian_positions_angstrom": [[-1.285, -3.065, -13.016], [-3.84, -5.624, -12.962], [-3.837, -3.087, -12.954], [-3.838, -0.674, -12.951], [-1.282, -0.7, -12.934], [-6.392, -5.578, -12.921], [-5.13, -4.307, -11.41], [-2.55, -4.307, -11.408], [-5.134, -1.938, -11.285], [-2.547, -1.941, -11.283], [-5.09, -6.711, -11.11], [-2.586, -6.709, -11.111], [-2.562, -0.918, -9.566], [-5.109, -0.911, -9.567], [-1.277, -1.726, -9.498], [-2.56, -4.606, -9.51], [-5.112, -4.597, -9.516], [-3.837, -1.715, -9.487], [-3.839, -5.402, -9.502], [-6.387, -5.369, -9.437], [-3.838, -2.734, -8.334], [-1.282, -2.734, -8.332], [-5.113, -3.619, -8.319], [-2.56, -3.617, -8.319], [-3.833, -6.366, -8.291], [-2.558, -7.232, -8.271], [-5.109, -7.231, -8.276], [-6.39, -6.367, -8.279], [-5.109, -4.523, -7.021], [-2.56, -4.52, -7.024], [-5.11, -0.928, -7.023], [-2.555, -0.925, -7.025], [-3.831, -1.82, -7.012], [-1.278, -1.823, -7.013], [-3.831, -5.424, -7.011], [-6.391, -5.416, -7.0], [-5.109, -3.624, -5.739], [-2.555, -3.619, -5.745], [-1.276, -2.717, -5.748], [-5.108, -7.232, -5.743], [-7.663, -7.236, -5.74], [-3.835, -2.714, -5.748], [-3.83, -6.327, -5.751], [-6.388, -6.328, -5.751], [-1.277, -1.81, -4.468], [-2.557, -4.521, -4.47], [-3.831, -1.808, -4.466], [-5.11, -4.527, -4.464], [-5.111, -0.912, -4.47], [-2.554, -0.909, -4.474], [-6.39, -5.424, -4.471], [-3.83, -5.425, -4.469], [-6.387, -6.323, -3.194], [-3.832, -6.323, -3.194], [-3.832, -2.71, -3.194], [-1.278, -2.71, -3.194], [-5.11, -3.613, -3.194], [-2.555, -3.613, -3.194], [-2.555, 0.0, -3.194], [0.0, 0.0, -3.194], [-5.11, -4.517, -1.916], [-2.555, -4.517, -1.916], [-2.555, -0.903, -1.916], [-5.11, -0.903, -1.916], [-3.832, -1.807, -1.916], [-1.278, -1.807, -1.916], [-3.832, -5.42, -1.916], [-6.387, -5.42, -1.916], [-3.832, -2.71, -0.639], [-1.278, -2.71, -0.639], [-3.832, -6.323, -0.639], [-6.387, -6.323, -0.639], [-2.555, 0.0, -0.639], [0.0, 0.0, -0.639], [-2.555, -3.613, -0.639], [-5.11, -3.613, -0.639], [-2.555, -0.903, 0.639], [-5.11, -0.903, 0.639], [-2.555, -4.517, 0.639], [-5.11, -4.517, 0.639], [-3.832, -5.42, 0.639], [-6.387, -5.42, 0.639], [-1.278, -1.807, 0.639], [-3.832, -1.807, 0.639], [-3.832, -6.323, 1.916], [-6.387, -6.323, 1.916], [-1.278, -2.71, 1.916], [-3.832, -2.71, 1.916], [-2.555, -3.613, 1.916], [-5.11, -3.613, 1.916], [0.0, 0.0, 1.916], [-2.555, 0.0, 1.916], [-2.555, -4.517, 3.194], [-5.11, -4.517, 3.194], [-5.11, -0.903, 3.194], [-2.555, -0.903, 3.194], [-1.278, -1.807, 3.194], [-3.832, -1.807, 3.194], [-6.387, -5.42, 3.194], [-3.832, -5.42, 3.194], [-3.834, -6.325, 4.472], [-3.831, -2.713, 4.472], [-5.109, -7.226, 4.463], [-6.388, -6.329, 4.469], [-2.556, -7.226, 4.465], [-2.554, -3.614, 4.467], [-5.108, -3.612, 4.468], [-1.278, -2.713, 4.472], [-2.557, -0.9, 5.743], [-3.829, -5.415, 5.741], [-2.551, -4.517, 5.747], [-3.833, -1.806, 5.738], [-5.112, -0.903, 5.744], [-5.111, -4.518, 5.748], [-1.279, -1.808, 5.74], [-6.386, -5.422, 5.74], [-5.105, -7.219, 6.997], [-2.556, -7.221, 7.001], [-2.556, -3.623, 7.01], [-5.108, -3.621, 7.012], [-3.832, -6.318, 7.018], [-3.831, -2.724, 7.02], [-6.387, -6.326, 7.019], [-1.279, -2.728, 7.022], [-1.277, -1.806, 8.271], [-3.837, -1.804, 8.272], [-2.557, -0.942, 8.275], [-5.114, -0.94, 8.277], [-6.388, -5.417, 8.317], [-3.83, -5.415, 8.319], [-2.554, -4.527, 8.336], [-5.111, -4.53, 8.33], [-5.113, -7.176, 9.437], [-2.554, -3.495, 9.484], [-2.557, -7.204, 9.495], [-5.108, -3.516, 9.496], [-6.388, -6.404, 9.511], [-3.837, -6.404, 9.511], [-1.277, -2.703, 9.567], [-3.831, -2.701, 9.568], [-3.856, -1.273, 11.107], [-1.249, -1.276, 11.108], [-6.37, -3.73, 11.28], [-3.847, -3.731, 11.28], [-6.369, -6.095, 11.404], [-3.841, -6.098, 11.404], [-2.552, -0.144, 12.914], [-5.108, -2.491, 12.926], [-2.555, -2.467, 12.947], [-2.553, -4.877, 12.949], [-5.109, -0.187, 12.957], [-5.11, -4.854, 13.014], [-3.826, -6.123, 14.629], [-6.401, -3.698, 14.687], [-3.827, -1.304, 14.681], [-3.82, -3.698, 14.687], [-1.284, -1.304, 14.681], [-6.394, -6.125, 14.629], [-5.11, -4.931, 16.361], [-2.556, -2.496, 16.389], [-5.111, -0.087, 16.368], [-2.553, -4.92, 16.367], [-5.108, -2.502, 16.38], [-2.553, -0.091, 16.369], [-3.831, -6.121, 18.085], [-6.388, -3.71, 18.074], [-3.837, -1.297, 18.083], [-3.834, -3.711, 18.074], [-1.276, -1.298, 18.084], [-6.391, -6.122, 18.084], [-5.112, -4.911, 19.772], [-2.556, -2.499, 19.79], [-5.111, -0.109, 19.805], [-2.554, -4.913, 19.782], [-5.109, -2.502, 19.79], [-2.554, -0.102, 19.798], [-3.848, -6.109, 21.478], [-6.384, -3.716, 21.478], [-3.828, -1.31, 21.532], [-3.841, -3.716, 21.478], [-1.286, -1.311, 21.532], [-6.376, -6.11, 21.479]]}, "structure_relaxed_in_r2scan": {"lattice_angstrom": [[-5.11, 0.0, 0.0], [-2.555, -7.227, 0.0], [1.28, 3.026, 36.18]], "species": ["Ni", "Ni", "Si", "Ni", "Si", "Si", "Ni", "Ni", "Ni", "Ni", "Ni", "Ni", "N", "N", "B", "N", "N", "B", "B", "B", "N", "N", "B", "B", "N", "B", "B", "N", "N", "N", "N", "N", "B", "B", "B", "B", "B", "B", "N", "B", "B", "N", "N", "N", "B", "N", "B", "N", "N", "N", "B", "B", "N", "N", "N", "N", "B", "B", "B", "B", "N", "N", "N", "N", "B", "B", "B", "B", "N", "N", "N", "N", "B", "B", "B", "B", "N", "N", "N", "N", "B", "B", "B", "B", "N", "N", "N", "N", "B", "B", "B", "B", "N", "N", "N", "N", "B", "B", "B", "B", "N", "N", "B", "N", "B", "B", "B", "N", "N", "B", "N", "B", "N", "N", "B", "B", "B", "B", "B", "B", "N", "N", "N", "N", "B", "B", "N", "N", "B", "B", "N", "N", "B", "B", "B", "B", "N", "N", "N", "N", "Ni", "Ni", "Ni", "Ni", "Ni", "Ni", "Si", "Si", "Ni", "Si", "Ni", "Ni", "Ni", "Ni", "Ni", "Ni", "Ni", "Ni", "Ni", "Ni", "Ni", "Si", "Si", "Si", "Ni", "Ni", "Ni", "Ni", "Ni", "Ni", "Ni", "Ni", "Ni", "Si", "Si", "Si", "Ni", "Ni", "Ni", "Ni", "Ni", "Ni"], "cartesian_positions_angstrom": [[-1.279, -3.081, -13.028], [-3.838, -5.662, -12.984], [-3.836, -3.121, -12.947], [-3.832, -0.685, -12.942], [-1.279, -0.722, -12.939], [-6.389, -5.585, -12.918], [-5.126, -4.321, -11.403], [-2.55, -4.323, -11.404], [-5.125, -1.956, -11.284], [-2.538, -1.957, -11.282], [-5.084, -6.709, -11.114], [-2.589, -6.711, -11.115], [-2.557, -0.886, -9.577], [-5.108, -0.883, -9.578], [-1.276, -1.71, -9.519], [-2.555, -4.59, -9.502], [-5.107, -4.589, -9.503], [-3.833, -1.689, -9.505], [-3.832, -5.406, -9.507], [-6.385, -5.371, -9.453], [-3.834, -2.698, -8.334], [-1.278, -2.702, -8.329], [-5.11, -3.595, -8.338], [-2.557, -3.592, -8.338], [-3.833, -6.348, -8.269], [-2.558, -7.208, -8.286], [-5.106, -7.212, -8.285], [-6.385, -6.348, -8.268], [-5.114, -4.506, -7.022], [-2.558, -4.506, -7.024], [-5.114, -0.905, -7.022], [-2.559, -0.909, -7.02], [-3.837, -1.802, -7.021], [-1.28, -1.804, -7.023], [-3.835, -5.408, -7.012], [-6.392, -5.407, -7.005], [-5.109, -3.61, -5.75], [-2.555, -3.612, -5.75], [-1.278, -2.708, -5.749], [-5.107, -7.223, -5.743], [-7.662, -7.223, -5.743], [-3.831, -2.707, -5.75], [-3.83, -6.319, -5.739], [-6.384, -6.319, -5.736], [-1.277, -1.803, -4.47], [-2.556, -4.514, -4.469], [-3.832, -1.803, -4.47], [-5.11, -4.512, -4.47], [-5.11, -0.9, -4.47], [-2.554, -0.9, -4.47], [-6.387, -5.413, -4.463], [-3.833, -5.414, -4.465], [-6.387, -6.323, -3.194], [-3.832, -6.323, -3.194], [-3.832, -2.71, -3.194], [-1.278, -2.71, -3.194], [-5.11, -3.613, -3.194], [-2.555, -3.613, -3.194], [-2.555, 0.0, -3.194], [0.0, 0.0, -3.194], [-5.11, -4.517, -1.916], [-2.555, -4.517, -1.916], [-2.555, -0.903, -1.916], [-5.11, -0.903, -1.916], [-3.832, -1.807, -1.916], [-1.278, -1.807, -1.916], [-3.832, -5.42, -1.916], [-6.387, -5.42, -1.916], [-3.832, -2.71, -0.639], [-1.278, -2.71, -0.639], [-3.832, -6.323, -0.639], [-6.387, -6.323, -0.639], [-2.555, 0.0, -0.639], [0.0, 0.0, -0.639], [-2.555, -3.613, -0.639], [-5.11, -3.613, -0.639], [-2.555, -0.903, 0.639], [-5.11, -0.903, 0.639], [-2.555, -4.517, 0.639], [-5.11, -4.517, 0.639], [-3.832, -5.42, 0.639], [-6.387, -5.42, 0.639], [-1.278, -1.807, 0.639], [-3.832, -1.807, 0.639], [-3.832, -6.323, 1.916], [-6.387, -6.323, 1.916], [-1.278, -2.71, 1.916], [-3.832, -2.71, 1.916], [-2.555, -3.613, 1.916], [-5.11, -3.613, 1.916], [0.0, 0.0, 1.916], [-2.555, 0.0, 1.916], [-2.555, -4.517, 3.194], [-5.11, -4.517, 3.194], [-5.11, -0.903, 3.194], [-2.555, -0.903, 3.194], [-1.278, -1.807, 3.194], [-3.832, -1.807, 3.194], [-6.387, -5.42, 3.194], [-3.832, -5.42, 3.194], [-3.833, -6.319, 4.469], [-3.83, -2.708, 4.469], [-5.11, -7.221, 4.465], [-6.388, -6.318, 4.47], [-2.556, -7.221, 4.466], [-2.554, -3.61, 4.47], [-5.11, -3.608, 4.469], [-1.278, -2.707, 4.47], [-2.558, -0.898, 5.74], [-3.829, -5.418, 5.75], [-2.552, -4.515, 5.749], [-3.835, -1.802, 5.741], [-5.112, -0.898, 5.741], [-5.105, -4.513, 5.747], [-1.279, -1.801, 5.742], [-6.383, -5.415, 5.749], [-5.11, -7.213, 7.009], [-2.553, -7.214, 7.015], [-2.551, -3.609, 7.02], [-5.108, -3.613, 7.023], [-3.831, -6.314, 7.021], [-3.83, -2.717, 7.015], [-6.386, -6.311, 7.021], [-1.274, -2.714, 7.016], [-1.277, -1.791, 8.282], [-3.838, -1.793, 8.28], [-2.559, -0.93, 8.269], [-5.112, -0.93, 8.27], [-6.386, -5.4, 8.338], [-3.831, -5.402, 8.336], [-2.554, -4.508, 8.331], [-5.108, -4.509, 8.33], [-5.11, -7.182, 9.454], [-2.554, -3.493, 9.5], [-2.556, -7.214, 9.507], [-5.11, -3.514, 9.517], [-6.388, -6.399, 9.502], [-3.833, -6.398, 9.5], [-1.28, -2.688, 9.576], [-3.83, -2.688, 9.575], [-3.864, -1.282, 11.111], [-1.251, -1.28, 11.111], [-6.369, -3.754, 11.28], [-3.846, -3.754, 11.281], [-6.374, -6.118, 11.402], [-3.845, -6.116, 11.401], [-2.553, -0.156, 12.915], [-5.11, -2.518, 12.938], [-2.554, -2.486, 12.941], [-2.556, -4.916, 12.946], [-5.113, -0.23, 12.978], [-5.11, -4.874, 13.026], [-3.826, -6.146, 14.638], [-6.403, -3.72, 14.689], [-3.823, -1.328, 14.693], [-3.82, -3.72, 14.692], [-1.286, -1.328, 14.698], [-6.394, -6.147, 14.636], [-5.113, -4.953, 16.369], [-2.556, -2.522, 16.405], [-5.108, -0.109, 16.374], [-2.555, -4.94, 16.373], [-5.109, -2.525, 16.386], [-2.555, -0.118, 16.374], [-3.83, -6.143, 18.087], [-6.386, -3.732, 18.083], [-3.837, -1.318, 18.096], [-3.834, -3.733, 18.084], [-1.273, -1.318, 18.093], [-6.392, -6.144, 18.09], [-5.11, -4.939, 19.774], [-2.553, -2.516, 19.795], [-5.113, -0.125, 19.815], [-2.554, -4.935, 19.792], [-5.11, -2.525, 19.803], [-2.555, -0.119, 19.807], [-3.848, -6.126, 21.496], [-6.378, -3.734, 21.48], [-3.825, -1.326, 21.537], [-3.84, -3.734, 21.475], [-1.284, -1.327, 21.539], [-6.373, -6.126, 21.493]]}}, {"contact_face": "(110)", "contact_strains_percent": [4.3, 4.3], "area_angstrom2": 36.9, "formula": "B64N64Ni32Si12", "electron_barrier_eV": 2.82, "hole_barrier_eV": 2.96, "interface_energy_J_per_m2": 3.71, "k_mesh": [4, 4, 1], "largest_force_eV_per_angstrom": 0.302, "relaxation_settled": true, "thickest_mixed_layer_angstrom": 0.0, "contact_atoms": 44, "contact_atoms_over_3.6_angstrom_from_the_semiconductors": 28, "structure_from_the_learned_potential": {"lattice_angstrom": [[5.11, 3.613, 0.0], [-5.11, 3.613, 0.0], [1.275, 1.816, 34.002]], "species": ["Ni", "Ni", "Si", "Si", "Ni", "Ni", "Ni", "Ni", "Si", "Si", "Ni", "Ni", "N", "N", "B", "B", "B", "B", "N", "N", "N", "N", "N", "N", "B", "B", "B", "B", "N", "N", "B", "B", "B", "N", "B", "N", "N", "B", "N", "B", "B", "N", "B", "N", "B", "B", "N", "B", "N", "N", "B", "N", "N", "N", "N", "N", "B", "B", "B", "B", "N", "N", "N", "N", "B", "B", "B", "B", "N", "N", "N", "N", "B", "B", "B", "B", "N", "N", "N", "N", "B", "B", "B", "B", "N", "N", "N", "N", "B", "B", "B", "B", "N", "N", "N", "N", "B", "B", "B", "B", "B", "N", "B", "N", "N", "B", "N", "B", "N", "N", "B", "N", "N", "B", "B", "B", "N", "B", "B", "B", "B", "N", "N", "N", "B", "B", "B", "B", "N", "N", "N", "N", "N", "N", "B", "B", "B", "B", "N", "N", "Ni", "Ni", "Si", "Si", "Ni", "Ni", "Ni", "Ni", "Si", "Si", "Ni", "Ni", "Ni", "Ni", "Ni", "Ni", "Si", "Si", "Ni", "Ni", "Ni", "Ni", "Ni", "Ni", "Si", "Si", "Ni", "Ni", "Ni", "Ni", "Ni", "Ni"], "cartesian_positions_angstrom": [[2.552, 3.612, -13.463], [-2.558, 3.612, -13.464], [0.002, -0.008, -13.424], [0.002, 3.606, -13.424], [-1.3, 1.827, -12.163], [-1.3, 5.44, -12.164], [1.307, 1.824, -12.153], [1.307, 5.437, -12.152], [2.562, 3.623, -11.179], [-2.548, 3.624, -11.181], [-0.003, 0.129, -11.089], [-0.002, 3.744, -11.09], [-2.553, 2.691, -9.547], [2.553, 2.682, -9.544], [1.249, 1.859, -9.514], [-1.254, 1.862, -9.507], [1.253, 5.476, -9.507], [-1.26, 5.465, -9.511], [-0.002, 2.668, -9.505], [-0.01, 6.272, -9.506], [1.276, 0.877, -8.318], [1.275, 4.492, -8.309], [-1.287, 0.882, -8.313], [-1.282, 4.497, -8.31], [-0.005, 3.605, -8.281], [2.552, 3.607, -8.282], [-2.554, 3.61, -8.28], [-0.007, -0.008, -8.288], [2.552, 2.709, -7.015], [-2.554, 2.707, -7.015], [-1.279, 1.805, -7.009], [1.276, 5.423, -7.006], [1.278, 1.802, -7.009], [-0.003, 2.704, -7.009], [-1.279, 5.422, -7.003], [-0.003, 6.325, -7.012], [-1.274, 0.894, -5.752], [2.558, 3.612, -5.733], [1.28, 0.895, -5.746], [-2.552, 3.613, -5.736], [0.005, 3.609, -5.734], [1.28, 4.51, -5.747], [0.004, -0.004, -5.732], [-1.274, 4.506, -5.746], [1.279, 1.8, -4.459], [1.278, 5.415, -4.458], [2.552, 2.711, -4.468], [-1.275, 1.804, -4.463], [-2.557, 2.712, -4.472], [0.001, 6.324, -4.467], [-1.277, 5.417, -4.46], [0.005, 2.711, -4.469], [1.278, 4.517, -3.194], [-1.278, 4.517, -3.194], [-1.278, 0.903, -3.194], [1.278, 0.903, -3.194], [-2.555, 3.613, -3.194], [0.0, 0.0, -3.194], [0.0, 3.613, -3.194], [2.555, 3.613, -3.194], [-2.555, 2.71, -1.916], [0.0, 6.323, -1.916], [0.0, 2.71, -1.916], [2.555, 2.71, -1.916], [-1.278, 5.42, -1.916], [1.278, 1.807, -1.916], [1.278, 5.42, -1.916], [-1.278, 1.807, -1.916], [-1.278, 4.517, -0.639], [1.278, 0.903, -0.639], [1.278, 4.517, -0.639], [-1.278, 0.903, -0.639], [-5.11, 3.613, -0.639], [2.555, 3.613, -0.639], [-2.555, 3.613, -0.639], [0.0, 3.613, -0.639], [0.0, 6.323, 0.639], [2.555, 2.71, 0.639], [-2.555, 2.71, 0.639], [0.0, 2.71, 0.639], [1.278, 1.807, 0.639], [-1.278, 1.807, 0.639], [-1.278, 5.42, 0.639], [1.278, 5.42, 0.639], [1.278, 0.903, 1.916], [-1.278, 0.903, 1.916], [-1.278, 4.517, 1.916], [1.278, 4.517, 1.916], [2.555, 3.613, 1.916], [0.0, 3.613, 1.916], [-5.11, 3.613, 1.916], [-2.555, 3.613, 1.916], [2.555, 2.71, 3.194], [0.0, 2.71, 3.194], [0.0, 6.323, 3.194], [-2.555, 2.71, 3.194], [-1.278, 1.807, 3.194], [1.278, 5.42, 3.194], [1.278, 1.807, 3.194], [-1.278, 5.42, 3.194], [-0.001, -0.003, 4.463], [-1.281, 0.902, 4.462], [-2.554, 3.61, 4.46], [1.275, 4.519, 4.468], [-1.277, 4.516, 4.464], [2.552, 3.611, 4.458], [1.277, 0.904, 4.469], [0.001, 3.609, 4.46], [-2.556, 2.699, 5.747], [-0.002, 6.311, 5.747], [1.276, 5.416, 5.735], [2.553, 2.699, 5.743], [-0.004, 2.696, 5.744], [-1.281, 1.796, 5.732], [-1.278, 5.413, 5.73], [1.276, 1.804, 5.732], [-1.28, 4.512, 7.008], [-2.558, 3.612, 7.005], [-0.0, -0.004, 7.009], [0.0, 3.609, 7.008], [2.553, 3.611, 7.008], [1.275, 4.515, 7.016], [-1.278, 0.896, 7.007], [1.275, 0.902, 7.012], [1.277, 5.416, 8.286], [-1.28, 5.41, 8.288], [-1.277, 1.797, 8.284], [1.276, 1.802, 8.285], [-0.002, 6.302, 8.315], [-2.558, 2.693, 8.31], [2.549, 2.692, 8.317], [0.003, 2.691, 8.317], [3.829, 4.471, 9.51], [-1.277, 4.471, 9.51], [2.574, 3.668, 9.517], [-2.533, 3.668, 9.512], [-0.026, 0.053, 9.518], [-0.022, 3.667, 9.52], [1.276, 4.5, 9.553], [1.275, 0.884, 9.551], [-1.28, 5.558, 11.09], [-1.281, 1.944, 11.09], [1.287, 5.444, 11.178], [1.287, 1.83, 11.177], [0.032, 0.026, 12.144], [0.032, 3.639, 12.144], [2.532, 3.645, 12.156], [-2.577, 3.645, 12.156], [-1.274, 5.422, 13.42], [-1.274, 1.808, 13.42], [1.275, 5.429, 13.46], [1.275, 1.816, 13.459], [2.554, 3.624, 14.6], [-2.556, 3.624, 14.6], [-0.012, 0.01, 14.592], [-0.012, 3.624, 14.592], [1.279, 5.434, 15.824], [1.279, 1.821, 15.824], [-1.281, 1.819, 15.793], [-1.281, 5.432, 15.793], [-0.0, 3.625, 16.994], [-0.0, 0.011, 16.994], [2.555, 3.625, 17.002], [-2.555, 3.625, 17.002], [-1.277, 5.434, 18.173], [-1.277, 1.82, 18.173], [1.273, 5.431, 18.204], [1.273, 1.818, 18.204], [-2.57, 3.622, 19.403], [2.54, 3.622, 19.403], [-0.003, 3.622, 19.395], [-0.003, 0.009, 19.395]]}, "structure_relaxed_in_r2scan": {"lattice_angstrom": [[5.11, 3.613, 0.0], [-5.11, 3.613, 0.0], [1.279, 1.814, 33.877]], "species": ["Ni", "Ni", "Si", "Si", "Ni", "Ni", "Ni", "Ni", "Si", "Si", "Ni", "Ni", "N", "N", "B", "B", "B", "B", "N", "N", "N", "N", "N", "N", "B", "B", "B", "B", "N", "N", "B", "B", "B", "N", "B", "N", "N", "B", "N", "B", "B", "N", "B", "N", "B", "B", "N", "B", "N", "N", "B", "N", "N", "N", "N", "N", "B", "B", "B", "B", "N", "N", "N", "N", "B", "B", "B", "B", "N", "N", "N", "N", "B", "B", "B", "B", "N", "N", "N", "N", "B", "B", "B", "B", "N", "N", "N", "N", "B", "B", "B", "B", "N", "N", "N", "N", "B", "B", "B", "B", "B", "N", "B", "N", "N", "B", "N", "B", "N", "N", "B", "N", "N", "B", "B", "B", "N", "B", "B", "B", "B", "N", "N", "N", "B", "B", "B", "B", "N", "N", "N", "N", "N", "N", "B", "B", "B", "B", "N", "N", "Ni", "Ni", "Si", "Si", "Ni", "Ni", "Ni", "Ni", "Si", "Si", "Ni", "Ni", "Ni", "Ni", "Ni", "Ni", "Si", "Si", "Ni", "Ni", "Ni", "Ni", "Ni", "Ni", "Si", "Si", "Ni", "Ni", "Ni", "Ni", "Ni", "Ni"], "cartesian_positions_angstrom": [[2.546, 3.614, -13.414], [-2.564, 3.614, -13.413], [-0.009, -0.009, -13.397], [-0.009, 3.604, -13.397], [-1.309, 1.837, -12.103], [-1.309, 5.451, -12.103], [1.3, 1.836, -12.092], [1.3, 5.449, -12.092], [2.552, 3.66, -11.146], [-2.558, 3.66, -11.146], [-0.009, 0.125, -11.096], [-0.01, 3.738, -11.096], [-2.56, 2.696, -9.541], [2.548, 2.7, -9.541], [1.248, 1.859, -9.543], [-1.258, 1.859, -9.539], [1.247, 5.474, -9.544], [-1.261, 5.474, -9.54], [-0.005, 2.677, -9.512], [-0.007, 6.291, -9.511], [1.274, 0.9, -8.313], [1.269, 4.512, -8.316], [-1.288, 0.898, -8.313], [-1.287, 4.515, -8.312], [-0.01, 3.62, -8.301], [2.546, 3.626, -8.289], [-2.561, 3.625, -8.29], [-0.007, 0.01, -8.302], [2.552, 2.713, -7.022], [-2.565, 2.715, -7.022], [-1.289, 1.817, -7.024], [1.27, 5.428, -7.025], [1.271, 1.819, -7.023], [-0.01, 2.713, -7.019], [-1.279, 5.43, -7.02], [-0.004, 6.332, -7.02], [-1.28, 0.907, -5.756], [2.552, 3.619, -5.747], [1.277, 0.904, -5.756], [-2.552, 3.619, -5.748], [0.0, 3.619, -5.748], [1.276, 4.525, -5.751], [-0.003, 0.004, -5.745], [-1.276, 4.524, -5.748], [1.279, 1.805, -4.471], [1.283, 5.422, -4.467], [2.558, 2.71, -4.474], [-1.273, 1.804, -4.471], [-2.548, 2.713, -4.474], [0.006, 6.326, -4.472], [-1.272, 5.423, -4.466], [0.002, 2.714, -4.474], [1.278, 4.517, -3.194], [-1.278, 4.517, -3.194], [-1.278, 0.903, -3.194], [1.278, 0.903, -3.194], [-2.555, 3.613, -3.194], [0.0, 0.0, -3.194], [0.0, 3.613, -3.194], [2.555, 3.613, -3.194], [-2.555, 2.71, -1.916], [0.0, 6.323, -1.916], [0.0, 2.71, -1.916], [2.555, 2.71, -1.916], [-1.278, 5.42, -1.916], [1.278, 1.807, -1.916], [1.278, 5.42, -1.916], [-1.278, 1.807, -1.916], [-1.278, 4.517, -0.639], [1.278, 0.903, -0.639], [1.278, 4.517, -0.639], [-1.278, 0.903, -0.639], [-5.11, 3.613, -0.639], [2.555, 3.613, -0.639], [-2.555, 3.613, -0.639], [0.0, 3.613, -0.639], [0.0, 6.323, 0.639], [2.555, 2.71, 0.639], [-2.555, 2.71, 0.639], [0.0, 2.71, 0.639], [1.278, 1.807, 0.639], [-1.278, 1.807, 0.639], [-1.278, 5.42, 0.639], [1.278, 5.42, 0.639], [1.278, 0.903, 1.916], [-1.278, 0.903, 1.916], [-1.278, 4.517, 1.916], [1.278, 4.517, 1.916], [2.555, 3.613, 1.916], [0.0, 3.613, 1.916], [-5.11, 3.613, 1.916], [-2.555, 3.613, 1.916], [2.555, 2.71, 3.194], [0.0, 2.71, 3.194], [0.0, 6.323, 3.194], [-2.555, 2.71, 3.194], [-1.278, 1.807, 3.194], [1.278, 5.42, 3.194], [1.278, 1.807, 3.194], [-1.278, 5.42, 3.194], [0.001, 0.002, 4.465], [-1.274, 0.905, 4.47], [-2.561, 3.615, 4.467], [1.277, 4.511, 4.464], [-1.284, 4.514, 4.466], [2.558, 3.618, 4.465], [1.275, 0.907, 4.47], [-0.004, 3.616, 4.467], [-2.562, 2.71, 5.743], [-0.0, 6.325, 5.742], [1.273, 5.42, 5.734], [2.556, 2.709, 5.739], [-0.002, 2.705, 5.74], [-1.284, 1.812, 5.739], [-1.276, 5.423, 5.735], [1.278, 1.81, 5.742], [-1.282, 4.52, 7.006], [-2.56, 3.62, 7.013], [0.0, 0.006, 7.013], [-0.002, 3.621, 7.009], [2.558, 3.622, 7.008], [1.278, 4.519, 7.01], [-1.274, 0.91, 7.01], [1.275, 0.908, 7.016], [1.272, 5.424, 8.285], [-1.279, 5.423, 8.293], [-1.28, 1.815, 8.296], [1.278, 1.813, 8.289], [-0.001, 6.321, 8.309], [-2.564, 2.706, 8.306], [2.552, 2.709, 8.305], [0.003, 2.706, 8.304], [3.827, 4.484, 9.508], [-1.278, 4.483, 9.508], [2.573, 3.666, 9.538], [-2.532, 3.664, 9.538], [-0.027, 0.053, 9.542], [-0.024, 3.663, 9.539], [1.274, 4.508, 9.546], [1.277, 0.89, 9.545], [-1.284, 5.548, 11.092], [-1.285, 1.935, 11.093], [1.278, 5.469, 11.148], [1.278, 1.855, 11.147], [0.025, 0.033, 12.093], [0.025, 3.646, 12.092], [2.527, 3.647, 12.104], [-2.583, 3.648, 12.104], [-1.284, 5.416, 13.396], [-1.284, 1.802, 13.396], [1.27, 5.426, 13.414], [1.27, 1.812, 13.413], [2.555, 3.613, 14.534], [-2.555, 3.613, 14.534], [-0.022, -0.0, 14.523], [-0.022, 3.613, 14.523], [1.273, 5.439, 15.77], [1.273, 1.825, 15.77], [-1.283, 1.804, 15.741], [-1.283, 5.417, 15.741], [-0.001, 3.617, 16.933], [-0.001, 0.004, 16.933], [2.554, 3.617, 16.944], [-2.556, 3.617, 16.944], [-1.282, 5.44, 18.106], [-1.282, 1.826, 18.106], [1.272, 5.418, 18.135], [1.272, 1.804, 18.135], [-2.577, 3.615, 19.354], [2.533, 3.615, 19.354], [0.0, 3.615, 19.344], [0.0, 0.002, 19.344]]}}], "notes_on_the_results": {"notes": ["the search could add or remove atoms at the chemical potentials given, as if from a reservoir, and the interface energy includes what that gained; had the two crystals been their only source, with pure elements left over, the same cells would give 4.16 J/m², or less if those elements reacted in turn"]}, "run_times": ["structure search with the learned potential PET-MAD, 2 runs (172 to 182 atoms): 910 to 1,495 s each on 16 vCPUs (AMD EPYC).", "r²SCAN relaxation in our DFT code, 2 runs (172 to 182 atoms): 157 to 398 s each on 16 vCPUs (AMD EPYC).", "r²SCAN single point in our DFT code (182 atoms): 967 s on 16 vCPUs (AMD EPYC).", "r²SCAN single point in our DFT code (172 atoms): 157 s on 16 vCPUs (Intel Xeon)."]}